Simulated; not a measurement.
{"material": "amorphous Si₀.₈Hf₀.₂O₁.₇₁N₀.₁₉ on 3C-SiC", "family": "amorphous insulators on silicon, germanium and other cubic channels", "design": {"channel": "3C-SiC", "host": "Si", "guest": "Hf", "share": 0.2, "nitrogen": 0.1}, "what": "one periodic stack of amorphous Si₀.₈Hf₀.₂O₁.₇₁N₀.₁₉ and 3C-SiC(001), with two interfaces", "formula": "Hf6C60N8O68Si94", "method": "A stack is periodic, with two abrupt interfaces on 3C-SiC(001), and has no native oxide, interlayer, hydrogen or fixed charge. Both of the channel's faces end in Si. The insulator has just enough extra anions to take the electrons of the faces' cut bonds. The insulator was melted and quenched between the faces by the learned potential PET-MAD, with every mass set to 25 u, under restraints that keep the channel whole, its back bonds free of anions, the anions apart and the film unpolarised. Then r²SCAN relaxed it for up to about eight steps at one k-point, with the channel's inner planes held, and lined up the two sides by the potentials at their atoms. The insulator's edges are medians over 6 cells of the glass alone, which PET-MAD quenched and r²SCAN relaxed. They are from PBE0 with 1/ε∞ of exact exchange, in one snapshot of PET-MAD's zero-point and 300 K vibrations. The channel's edges are HSE06's at r²SCAN's lattice, with the valence edge raised as spin–orbit coupling raises r²SCAN's. The code is our DFT code, but for the channel's lattice and spin–orbit shift and the glass's ε∞, which are VASP's.", "check_against_measurements": {"summary": "This method failed its check, against internal photoemission from one group on 12 channels and photoemission from seven groups on silicon. Between channels, a change in the insulator's conduction edge over the channel's valence edge was 0.68 eV off (root mean square), where 0.5 was allowed and predicting no change gives 0.70. A change of insulator was 0.69 eV off for electrons, against 0.64, and 0.87 for holes, against 0.92. Without silica, both were about twice as far off as predicting no change. Against internal photoemission, the conduction edges of insulators other than silica lay 0.5 eV too low on silicon, on average, and 0.5 eV too high on germanium. Barriers for holes were 0.7 eV too high on average, and Al₂O₃'s and HfO₂'s on silicon 0.9 to 2.3 eV too high. Nine of the alloy channels weren't compared, SiGe among them. The channel's gap, which the barrier for electrons subtracts, is unchecked, as are the density, the permittivity and the bonds.", "properties": {}}, "caveats": ["The potential feels no long-range field, and it sets where the ions near the interface end up, and so the interface's dipole. Melting eight pairs again in r²SCAN moved their mean barriers by up to 0.7 eV, and the standard errors leave that out.", "A stack has a gap if r²SCAN gives it over 0.3 eV at its one k-point. The others are averaged in, and the mean is unsound if they are the majority.", "By our own rule, a cell is partly crystallised if its cations' strongest Bragg peak is over half a perfect crystal's. Glassy ones have 0.15 to 0.4 of it, and some lie between.", "The hybrid's gaps of these glasses can miss those of real films by about 2 eV either way. Silica's is 9.9 eV against a measured 8.9 (Afanas'ev and Stesmans, 2000)."], "against_photoemission": "This very pair wasn't compared. In the check's SiO₂ on 3C-SiC, the insulator's conduction edge over the channel's valence edge is within 0.1 eV of one group's measured value, and the barrier for holes is 1.09 eV above what follows from that group's gap of the insulator. Nitrogen moves the valence edge, and this design may miss by another amount.", "this_stack": {"electron_barrier_ev": 3.067, "hole_barrier_ev": 2.269, "r2scan_gap_at_one_k_point_ev": 2.571}, "mean_of_all_stacks": {"electron_barrier_ev": 3.14, "hole_barrier_ev": 2.196, "percent_with_a_gap": 80.0}, "partly_crystallised": false, "strongest_bragg_peak_of_the_cations": 0.266, "mean_atom_of_the_channel_faces": {"bonds_to_insulator_anions": 2.0, "bonds_to_insulator_cations": 0.0, "bonds_along_the_face": 0.0, "share_with_under_four_bonds": 0.0}, "largest_force_left_ev_angstrom": 0.071, "quench_ps": 13.8, "structure_from_learned_potential": {"lattice_angstrom": [[8.708, 4.354, 0.0], [-4.354, 8.708, 0.0], [0.0, 0.0, 31.004]], "sites_fractional": [["Si", 0.0076, 0.0015, 0.4201], ["Si", 0.3026, 0.1004, 0.4207], ["Si", 0.1895, 0.396, 0.4202], ["Si", 0.492, 0.4988, 0.4227], ["Si", 0.4369, 0.8151, 0.4275], ["Si", 0.7208, 0.9073, 0.418], ["Si", 0.5994, 0.1994, 0.4202], ["Si", 0.8948, 0.2983, 0.4206], ["Si", 0.7794, 0.5961, 0.422], ["Si", 0.0671, 0.6845, 0.4235], ["C", 0.2482, 0.2485, 0.386], ["C", 0.3564, 0.9471, 0.3888], ["C", 0.4491, 0.6548, 0.3898], ["C", 0.547, 0.3516, 0.3868], ["C", 0.6546, 0.0531, 0.385], ["C", 0.7495, 0.7487, 0.3852], ["C", 0.8415, 0.4487, 0.3868], ["C", 0.9515, 0.15, 0.386], ["C", 0.0514, 0.8446, 0.3881], ["C", 0.1413, 0.5483, 0.3868], ["Si", 0.0999, 0.1996, 0.3507], ["Si", 0.2034, 0.8959, 0.3529], ["Si", 0.2969, 0.6029, 0.353], ["Si", 0.3985, 0.3003, 0.3512], ["Si", 0.5024, 1.0, 0.3512], ["Si", 0.5981, 0.7007, 0.3513], ["Si", 0.6962, 0.3991, 0.351], ["Si", 0.8023, 0.1016, 0.3503], ["Si", 0.9008, 0.7982, 0.3509], ["Si", 0.9942, 0.4985, 0.351], ["C", 0.15, 0.05, 0.316], ["C", 0.45, 0.15, 0.316], ["C", 0.35, 0.45, 0.316], ["C", 0.65, 0.55, 0.316], ["C", 0.55, 0.85, 0.316], ["C", 0.85, 0.95, 0.316], ["C", 0.75, 0.25, 0.316], ["C", 0.05, 0.35, 0.316], ["C", 0.95, 0.65, 0.316], ["C", 0.25, 0.75, 0.316], ["Si", 0.0, 0.0, 0.2809], ["Si", 0.3, 0.1, 0.2809], ["Si", 0.2, 0.4, 0.2809], ["Si", 0.5, 0.5, 0.2809], ["Si", 0.4, 0.8, 0.2809], ["Si", 0.7, 0.9, 0.2809], ["Si", 0.6, 0.2, 0.2809], ["Si", 0.9, 0.3, 0.2809], ["Si", 0.8, 0.6, 0.2809], ["Si", 0.1, 0.7, 0.2809], ["C", 0.25, 0.25, 0.2458], ["C", 0.35, 0.95, 0.2458], ["C", 0.45, 0.65, 0.2458], ["C", 0.55, 0.35, 0.2458], ["C", 0.65, 0.05, 0.2458], ["C", 0.75, 0.75, 0.2458], ["C", 0.85, 0.45, 0.2458], ["C", 0.95, 0.15, 0.2458], ["C", 0.05, 0.85, 0.2458], ["C", 0.15, 0.55, 0.2458], ["Si", 0.1, 0.2, 0.2107], ["Si", 0.2, 0.9, 0.2107], ["Si", 0.3, 0.6, 0.2107], ["Si", 0.4, 0.3, 0.2107], ["Si", 0.5, 1.0, 0.2107], ["Si", 0.6, 0.7, 0.2107], ["Si", 0.7, 0.4, 0.2107], ["Si", 0.8, 0.1, 0.2107], ["Si", 0.9, 0.8, 0.2107], ["Si", 1.0, 0.5, 0.2107], ["C", 0.15, 0.05, 0.1755], ["C", 0.45, 0.15, 0.1755], ["C", 0.35, 0.45, 0.1755], ["C", 0.65, 0.55, 0.1755], ["C", 0.55, 0.85, 0.1755], ["C", 0.85, 0.95, 0.1755], ["C", 0.75, 0.25, 0.1755], ["C", 0.05, 0.35, 0.1755], ["C", 0.95, 0.65, 0.1755], ["C", 0.25, 0.75, 0.1755], ["Si", 0.0, 0.0, 0.1404], ["Si", 0.3, 0.1, 0.1404], ["Si", 0.2, 0.4, 0.1404], ["Si", 0.5, 0.5, 0.1404], ["Si", 0.4, 0.8, 0.1404], ["Si", 0.7, 0.9, 0.1404], ["Si", 0.6, 0.2, 0.1404], ["Si", 0.9, 0.3, 0.1404], ["Si", 0.8, 0.6, 0.1404], ["Si", 0.1, 0.7, 0.1404], ["C", 0.25, 0.25, 0.1053], ["C", 0.35, 0.95, 0.1053], ["C", 0.45, 0.65, 0.1053], ["C", 0.55, 0.35, 0.1053], ["C", 0.65, 0.05, 0.1053], ["C", 0.75, 0.75, 0.1053], ["C", 0.85, 0.45, 0.1053], ["C", 0.95, 0.15, 0.1053], ["C", 0.05, 0.85, 0.1053], ["C", 0.15, 0.55, 0.1053], ["Si", 0.098, 0.2034, 0.0711], ["Si", 0.1974, 0.9036, 0.0709], ["Si", 0.3027, 0.6045, 0.0687], ["Si", 0.4012, 0.3038, 0.0705], ["Si", 0.4984, 0.9985, 0.0706], ["Si", 0.5962, 0.6969, 0.0687], ["Si", 0.7003, 0.3981, 0.0707], ["Si", 0.8006, 0.0985, 0.0711], ["Si", 0.8998, 0.8001, 0.0706], ["Si", 0.9991, 0.5025, 0.0708], ["C", 0.1459, 0.055, 0.0364], ["C", 0.4493, 0.1516, 0.0371], ["C", 0.3573, 0.4551, 0.032], ["C", 0.6501, 0.5433, 0.0339], ["C", 0.5427, 0.8474, 0.0325], ["C", 0.8483, 0.9494, 0.0357], ["C", 0.7505, 0.2473, 0.0361], ["C", 0.0486, 0.354, 0.0363], ["C", 0.9494, 0.6514, 0.0354], ["C", 0.2453, 0.7574, 0.0347], ["Si", 0.9969, 0.0051, 0.0017], ["Si", 0.2932, 0.1183, 0.0035], ["Si", 0.1968, 0.4087, 0.0023], ["Si", 0.5188, 0.4722, 0.9951], ["Si", 0.3786, 0.8305, 0.9979], ["Si", 0.7003, 0.8941, 0.0011], ["Si", 0.6037, 0.1835, 0.0036], ["Si", 0.8995, 0.3017, 0.0019], ["Si", 0.801, 0.5983, 0.0013], ["Si", 0.0965, 0.703, 0.0], ["O", 0.9809, 0.8819, 0.5842], ["Si", 0.4945, 0.9102, 0.8589], ["Si", 0.1223, 0.8363, 0.7637], ["O", 0.8037, 0.436, 0.5117], ["Si", 0.6267, 0.3927, 0.6907], ["O", 0.5879, 0.8651, 0.4461], ["O", 0.458, 0.0203, 0.6909], ["O", 0.9869, 0.7846, 0.7893], ["N", 0.664, 0.5262, 0.6576], ["Si", 0.7821, 0.4377, 0.8547], ["N", 0.8672, 0.8467, 0.6669], ["O", 0.0924, 0.748, 0.889], ["N", 0.635, 0.5502, 0.4559], ["O", 0.2575, 0.5493, 0.6823], ["O", 0.1264, 0.0241, 0.9129], ["Si", 0.4067, 0.1771, 0.6916], ["O", 0.7701, 0.3192, 0.707], ["Si", 0.6461, 0.4829, 0.5096], ["O", 0.0425, 0.3476, 0.445], ["O", 0.268, 0.1836, 0.6594], ["O", 0.7009, 0.4292, 0.8083], ["Si", 0.9221, 0.4666, 0.5477], ["O", 0.7477, 0.2455, 0.4448], ["Si", 0.228, 0.0687, 0.6218], ["O", 0.3528, 0.1796, 0.9084], ["O", 0.3348, 0.9471, 0.8672], ["O", 0.7498, 0.7467, 0.9773], ["O", 0.1767, 0.1582, 0.8417], ["O", 0.4516, 0.1484, 0.4447], ["Hf", 0.1298, 0.162, 0.7165], ["O", 0.2506, 0.7921, 0.795], ["Si", 0.369, 0.4909, 0.8392], ["O", 0.157, 0.6902, 0.4661], ["O", 0.9468, 0.1536, 0.978], ["O", 0.6102, 0.9635, 0.6192], ["O", 0.365, 0.5665, 0.8864], ["Hf", 0.7621, 0.6726, 0.6998], ["O", 0.8515, 0.473, 0.5975], ["O", 0.2124, 0.4713, 0.823], ["O", 0.6147, 0.8038, 0.6764], ["O", 0.1462, 0.5531, 0.9773], ["Si", 0.4084, 0.7455, 0.786], ["Si", 0.4515, 0.6641, 0.9181], ["N", 0.3383, 0.4429, 0.4486], ["Si", 0.041, 0.8824, 0.9166], ["O", 0.364, 0.987, 0.6121], ["Si", 0.2672, 0.7166, 0.5036], ["Si", 0.9273, 0.3695, 0.712], ["O", 0.5556, 0.3154, 0.9735], ["O", 0.0273, 0.312, 0.6723], ["O", 0.5354, 0.7817, 0.8915], ["O", 0.3744, 0.8078, 0.4762], ["Si", 0.2482, 0.0811, 0.8823], ["O", 0.2424, 0.2613, 0.9793], ["Si", 0.0632, 0.743, 0.5665], ["Hf", 0.931, 0.7503, 0.8506], ["N", 0.4643, 0.5897, 0.8051], ["Si", 0.7078, 0.5608, 0.6044], ["N", 0.0411, 0.8536, 0.9716], ["Si", 0.1557, 0.2965, 0.5628], ["Hf", 0.099, 0.5025, 0.6472], ["O", 0.3193, 0.2115, 0.7349], ["Si", 0.4701, 0.9161, 0.649], ["O", 0.9192, 0.6444, 0.4462], ["O", 0.3642, 0.7843, 0.6563], ["O", 0.1886, 0.4061, 0.601], ["O", 0.5346, 0.5599, 0.9505], ["O", 0.1628, 0.1412, 0.581], ["O", 0.5557, 0.4441, 0.7355], ["O", 0.8924, 0.9016, 0.8914], ["O", 0.4171, 0.7248, 0.7343], ["O", 0.5213, 0.2784, 0.6728], ["Si", 0.7187, 0.8521, 0.6364], ["O", 0.6961, 0.3566, 0.8908], ["O", 0.1086, 0.9982, 0.752], ["O", 0.7361, 0.7257, 0.6029], ["O", 0.5193, 0.3743, 0.5085], ["O", 0.7045, 0.6494, 0.7595], ["O", 0.9306, 0.3653, 0.8497], ["O", 0.0872, 0.7087, 0.6249], ["O", 0.3433, 0.9824, 0.9773], ["Si", 0.3018, 0.7041, 0.697], ["N", 0.0153, 0.2977, 0.7536], ["N", 0.0099, 0.6076, 0.5426], ["O", 0.862, 0.9538, 0.4449], ["O", 0.8508, 0.4495, 0.9774], ["O", 0.1544, 0.0499, 0.4451], ["O", 0.5848, 0.0479, 0.8658], ["O", 0.2043, 0.8002, 0.5443], ["O", 0.1561, 0.7645, 0.7168], ["O", 0.6509, 0.0425, 0.9765], ["O", 0.0027, 0.3209, 0.5463], ["Hf", 0.5346, 0.2333, 0.8855], ["O", 0.3601, 0.7417, 0.9542], ["O", 0.3378, 0.5779, 0.5227], ["Si", 0.6056, 0.5261, 0.7784], ["Si", 0.3612, 0.4248, 0.5028], ["O", 0.2638, 0.311, 0.5238], ["O", 0.1098, 0.9876, 0.6518], ["O", 0.6205, 0.5433, 0.5595], ["O", 0.8081, 0.5994, 0.8643], ["Hf", 0.0873, 0.3163, 0.8156], ["Si", 0.0078, 0.8604, 0.6362], ["O", 0.5071, 0.8593, 0.8088], ["O", 0.4442, 0.343, 0.8421], ["O", 0.9356, 0.5365, 0.6994]]}, "structure_after_r2scan": {"lattice_angstrom": [[8.708, 4.354, 0.0], [-4.354, 8.708, 0.0], [0.0, 0.0, 31.004]], "sites_fractional": [["Si", 0.0085, 0.0013, 0.4197], ["Si", 0.304, 0.1001, 0.4203], ["Si", 0.1928, 0.3962, 0.42], ["Si", 0.4969, 0.4994, 0.4221], ["Si", 0.4379, 0.8149, 0.4261], ["Si", 0.7213, 0.9072, 0.4177], ["Si", 0.6012, 0.1994, 0.4197], ["Si", 0.897, 0.2988, 0.4201], ["Si", 0.7837, 0.597, 0.4213], ["Si", 0.0717, 0.6842, 0.4233], ["C", 0.2497, 0.2486, 0.3858], ["C", 0.3572, 0.9471, 0.3884], ["C", 0.4514, 0.6551, 0.3893], ["C", 0.5492, 0.3516, 0.3864], ["C", 0.6554, 0.053, 0.3848], ["C", 0.7509, 0.7491, 0.3849], ["C", 0.8439, 0.4491, 0.3864], ["C", 0.9525, 0.1501, 0.3858], ["C", 0.0535, 0.8443, 0.3881], ["C", 0.1443, 0.5486, 0.3866], ["Si", 0.1009, 0.1999, 0.3508], ["Si", 0.2041, 0.8963, 0.3528], ["Si", 0.2986, 0.6028, 0.3529], ["Si", 0.3997, 0.3006, 0.3513], ["Si", 0.5031, 0.0001, 0.3512], ["Si", 0.5995, 0.7012, 0.3512], ["Si", 0.698, 0.3992, 0.3509], ["Si", 0.803, 0.1019, 0.3504], ["Si", 0.9021, 0.7981, 0.351], ["Si", 0.9963, 0.4991, 0.3511], ["C", 0.15, 0.05, 0.316], ["C", 0.45, 0.15, 0.316], ["C", 0.35, 0.45, 0.316], ["C", 0.65, 0.55, 0.316], ["C", 0.55, 0.85, 0.316], ["C", 0.85, 0.95, 0.316], ["C", 0.75, 0.25, 0.316], ["C", 0.05, 0.35, 0.316], ["C", 0.95, 0.65, 0.316], ["C", 0.25, 0.75, 0.316], ["Si", 0.0, 0.0, 0.2809], ["Si", 0.3, 0.1, 0.2809], ["Si", 0.2, 0.4, 0.2809], ["Si", 0.5, 0.5, 0.2809], ["Si", 0.4, 0.8, 0.2809], ["Si", 0.7, 0.9, 0.2809], ["Si", 0.6, 0.2, 0.2809], ["Si", 0.9, 0.3, 0.2809], ["Si", 0.8, 0.6, 0.2809], ["Si", 0.1, 0.7, 0.2809], ["C", 0.25, 0.25, 0.2458], ["C", 0.35, 0.95, 0.2458], ["C", 0.45, 0.65, 0.2458], ["C", 0.55, 0.35, 0.2458], ["C", 0.65, 0.05, 0.2458], ["C", 0.75, 0.75, 0.2458], ["C", 0.85, 0.45, 0.2458], ["C", 0.95, 0.15, 0.2458], ["C", 0.05, 0.85, 0.2458], ["C", 0.15, 0.55, 0.2458], ["Si", 0.1, 0.2, 0.2107], ["Si", 0.2, 0.9, 0.2107], ["Si", 0.3, 0.6, 0.2107], ["Si", 0.4, 0.3, 0.2107], ["Si", 0.5, 1.0, 0.2107], ["Si", 0.6, 0.7, 0.2107], ["Si", 0.7, 0.4, 0.2107], ["Si", 0.8, 0.1, 0.2107], ["Si", 0.9, 0.8, 0.2107], ["Si", 1.0, 0.5, 0.2107], ["C", 0.15, 0.05, 0.1755], ["C", 0.45, 0.15, 0.1755], ["C", 0.35, 0.45, 0.1755], ["C", 0.65, 0.55, 0.1755], ["C", 0.55, 0.85, 0.1755], ["C", 0.85, 0.95, 0.1755], ["C", 0.75, 0.25, 0.1755], ["C", 0.05, 0.35, 0.1755], ["C", 0.95, 0.65, 0.1755], ["C", 0.25, 0.75, 0.1755], ["Si", 0.0, 0.0, 0.1404], ["Si", 0.3, 0.1, 0.1404], ["Si", 0.2, 0.4, 0.1404], ["Si", 0.5, 0.5, 0.1404], ["Si", 0.4, 0.8, 0.1404], ["Si", 0.7, 0.9, 0.1404], ["Si", 0.6, 0.2, 0.1404], ["Si", 0.9, 0.3, 0.1404], ["Si", 0.8, 0.6, 0.1404], ["Si", 0.1, 0.7, 0.1404], ["C", 0.25, 0.25, 0.1053], ["C", 0.35, 0.95, 0.1053], ["C", 0.45, 0.65, 0.1053], ["C", 0.55, 0.35, 0.1053], ["C", 0.65, 0.05, 0.1053], ["C", 0.75, 0.75, 0.1053], ["C", 0.85, 0.45, 0.1053], ["C", 0.95, 0.15, 0.1053], ["C", 0.05, 0.85, 0.1053], ["C", 0.15, 0.55, 0.1053], ["Si", 0.0981, 0.2026, 0.0708], ["Si", 0.1977, 0.903, 0.0704], ["Si", 0.303, 0.6038, 0.0684], ["Si", 0.4017, 0.3032, 0.0702], ["Si", 0.4984, 0.9985, 0.0705], ["Si", 0.5966, 0.6966, 0.0687], ["Si", 0.7005, 0.3977, 0.0706], ["Si", 0.8012, 0.098, 0.0708], ["Si", 0.9001, 0.7998, 0.0702], ["Si", 0.9995, 0.502, 0.0705], ["C", 0.1461, 0.0544, 0.0358], ["C", 0.4496, 0.1514, 0.0367], ["C", 0.3584, 0.4538, 0.0313], ["C", 0.65, 0.5423, 0.0335], ["C", 0.5437, 0.8474, 0.0327], ["C", 0.849, 0.9489, 0.0351], ["C", 0.7509, 0.2468, 0.0358], ["C", 0.0491, 0.3531, 0.0359], ["C", 0.9499, 0.651, 0.0349], ["C", 0.2463, 0.7563, 0.0342], ["Si", 0.9975, 0.0046, 0.0007], ["Si", 0.2936, 0.1172, 0.0029], ["Si", 0.1975, 0.4071, 0.0017], ["Si", 0.5201, 0.4705, 0.9945], ["Si", 0.3814, 0.8295, 0.9982], ["Si", 0.7006, 0.893, 0.001], ["Si", 0.6045, 0.1816, 0.0037], ["Si", 0.9001, 0.3009, 0.0015], ["Si", 0.8013, 0.5971, 0.001], ["Si", 0.0975, 0.7021, 0.9994], ["O", 0.9984, 0.8727, 0.5858], ["Si", 0.5188, 0.9075, 0.8601], ["Si", 0.1569, 0.8261, 0.762], ["O", 0.8154, 0.431, 0.5106], ["Si", 0.6567, 0.3794, 0.6909], ["O", 0.5881, 0.8644, 0.4453], ["O", 0.4888, 0.0067, 0.6887], ["O", 0.0212, 0.7725, 0.7871], ["N", 0.6837, 0.5161, 0.6581], ["Si", 0.8126, 0.4217, 0.854], ["N", 0.8982, 0.8424, 0.668], ["O", 0.1118, 0.7409, 0.8891], ["N", 0.6416, 0.55, 0.4554], ["O", 0.2955, 0.5377, 0.6813], ["O", 0.1405, 0.0171, 0.9097], ["Si", 0.4398, 0.1637, 0.6898], ["O", 0.8046, 0.3115, 0.7054], ["Si", 0.6582, 0.4825, 0.5088], ["O", 0.045, 0.3479, 0.4442], ["O", 0.3043, 0.175, 0.6565], ["O", 0.7281, 0.4126, 0.8083], ["Si", 0.9324, 0.451, 0.548], ["O", 0.7493, 0.2461, 0.4438], ["Si", 0.2616, 0.0596, 0.6196], ["O", 0.369, 0.1688, 0.9092], ["O", 0.3566, 0.9362, 0.8671], ["O", 0.749, 0.7455, 0.9773], ["O", 0.2077, 0.1473, 0.8391], ["O", 0.4531, 0.1489, 0.4438], ["Hf", 0.163, 0.1508, 0.7137], ["O", 0.2847, 0.7841, 0.7935], ["Si", 0.3969, 0.4882, 0.84], ["O", 0.1583, 0.682, 0.4669], ["O", 0.947, 0.1534, 0.9771], ["O", 0.6428, 0.948, 0.6165], ["O", 0.3768, 0.58, 0.8836], ["Hf", 0.7895, 0.6608, 0.6983], ["O", 0.8544, 0.4447, 0.5958], ["O", 0.2451, 0.4603, 0.8203], ["O", 0.6462, 0.7962, 0.6754], ["O", 0.1475, 0.5517, 0.9768], ["Si", 0.4433, 0.7378, 0.786], ["Si", 0.4645, 0.6664, 0.918], ["N", 0.3441, 0.4428, 0.4478], ["Si", 0.0539, 0.8769, 0.9151], ["O", 0.3951, 0.9736, 0.6101], ["Si", 0.2735, 0.7111, 0.5026], ["Si", 0.9621, 0.3607, 0.7098], ["O", 0.5589, 0.3108, 0.9713], ["O", 0.0619, 0.3035, 0.6701], ["O", 0.5591, 0.78, 0.8933], ["O", 0.3734, 0.8058, 0.4743], ["Si", 0.2696, 0.071, 0.8815], ["O", 0.2432, 0.2604, 0.9784], ["Si", 0.0774, 0.7321, 0.5679], ["Hf", 0.9586, 0.738, 0.8481], ["N", 0.4965, 0.5799, 0.8046], ["Si", 0.7243, 0.547, 0.6043], ["N", 0.0434, 0.8529, 0.9701], ["Si", 0.1734, 0.2869, 0.5614], ["Hf", 0.1357, 0.4958, 0.6465], ["O", 0.3515, 0.1976, 0.7328], ["Si", 0.5033, 0.9024, 0.6469], ["O", 0.923, 0.6455, 0.4454], ["O", 0.3991, 0.7697, 0.6545], ["O", 0.2134, 0.3964, 0.599], ["O", 0.5393, 0.5523, 0.949], ["O", 0.1921, 0.1315, 0.5793], ["O", 0.585, 0.4248, 0.7361], ["O", 0.9104, 0.8915, 0.8865], ["O", 0.4539, 0.7172, 0.7338], ["O", 0.5576, 0.2619, 0.6718], ["Si", 0.7539, 0.8428, 0.6359], ["O", 0.7311, 0.3415, 0.8911], ["O", 0.1417, 0.9873, 0.7495], ["O", 0.773, 0.7072, 0.606], ["O", 0.5305, 0.3741, 0.5083], ["O", 0.7361, 0.6319, 0.758], ["O", 0.9616, 0.3516, 0.8468], ["O", 0.1169, 0.7026, 0.625], ["O", 0.3433, 0.9802, 0.9775], ["Si", 0.3395, 0.6929, 0.6964], ["N", 0.0515, 0.2882, 0.7509], ["N", 0.0225, 0.5925, 0.547], ["O", 0.8628, 0.9538, 0.4442], ["O", 0.8509, 0.4486, 0.9772], ["O", 0.1554, 0.0497, 0.4443], ["O", 0.6022, 0.0485, 0.8691], ["O", 0.2129, 0.7933, 0.5439], ["O", 0.1927, 0.7535, 0.7152], ["O", 0.6513, 0.0415, 0.9761], ["O", 0.0179, 0.3073, 0.5463], ["Hf", 0.5583, 0.2303, 0.8943], ["O", 0.3724, 0.7419, 0.954], ["O", 0.348, 0.5746, 0.522], ["Si", 0.6356, 0.5109, 0.7782], ["Si", 0.372, 0.4223, 0.5015], ["O", 0.2747, 0.3057, 0.521], ["O", 0.1428, 0.9813, 0.6504], ["O", 0.636, 0.5464, 0.5587], ["O", 0.8403, 0.5844, 0.8623], ["Hf", 0.1198, 0.3058, 0.8137], ["Si", 0.0377, 0.8542, 0.6372], ["O", 0.5382, 0.8529, 0.8103], ["O", 0.4744, 0.3459, 0.8506], ["O", 0.9683, 0.5277, 0.6962]]}, "definitions": "The barrier for holes is the channel's valence edge less the insulator's, and that for electrons is the insulator's conduction edge less the channel's. By our own rule, the glass's valence edge passes over one filled level for every 20 anions, which in oxides usually puts it 0.2 to 0.7 eV under the highest, and with nitrogen can put it further. Its conduction edge passes over up to as many empty levels that are spread over fewer than ten atoms.", "run_times": ["r²SCAN and HSE06 on the channel's crystal in our DFT code (8 atoms): 9 s on 16 vCPUs (AMD EPYC).", "melt, quench and vibrations of the glass with PET-MAD, 6 runs (116 atoms): 3,209 to 3,481 s each on 4 vCPUs (AMD EPYC).", "r²SCAN relaxation of the glass in our DFT code, 6 runs (116 atoms): 228 to 942 s each on 16 vCPUs (AMD EPYC, Intel Xeon).", "levels of the glass in our DFT code, once with HSE06 and twice with dielectric-dependent PBE0, 6 runs (116 atoms): 462 to 1,252 s each on 16 vCPUs (AMD EPYC, Intel Xeon).", "melt and quench of the insulator on the channel with PET-MAD, 10 runs (236 atoms): 994 to 2,784 s each on 16 vCPUs (AMD EPYC).", "r²SCAN relaxation of the stack in our DFT code, 10 runs (236 atoms): 103 to 239 s each on 16 vCPUs (AMD EPYC, Intel Xeon)."]}